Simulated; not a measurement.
{"formula": "Ba2InMoO6", "space_group": "R-3m", "property": "refractive index and optical absorption", "method": {"name": "r²SCAN+U by independent particles, moved to HSE06's gap, without excitons, local fields, phonons or spin–orbit coupling", "program": "dft", "known_error": "We have no test on magnets, and in our tests on 54 other crystals with direct gaps over 1.2 eV, it missed the refractive index measured below the gap by 3% on average."}, "notes": ["In a magnet one shift for all transitions is crude, and those within an ion's own shell, which colour many such crystals, are missing.", "Spin–orbit coupling, which is left out, may change the gap and this spectrum.", "The onsets share the error of HSE06's gap. In our one test on a magnet of a 4d or 5d metal HSE06's gap was about 2 eV wider than the measured one, and in 44 magnetic insulators of 3d metals it missed by 0.7 eV on average.", "Coordinates of k are in the reciprocal axes of the conventional cell.", "The remaining notes are on the crystal's structure and ground state.", "The gap in r²SCAN+U may be too narrow, but a U on Mo or W can also open a gap in a crystal that is really a metal.", "r²SCAN+U can choose the wrong magnetic order, or give one to a crystal that really has none.", "A U can give moments to a compound with one d electron that really has none, as it does the metal SrVO₃, and VO₂, whose ions really pair."], "caution": "Some of these results are doubtful; see the notes after them.", "structure": {"cell": {"a": 5.946, "c": 29.203}, "sites": [["Ba", "6c", 0, 0, 0.1303], ["Ba", "6c", 0, 0, 0.2816], ["In", "6c", 0, 0, 0.4054], ["Mo", "3a", 0, 0, 0], ["Mo", "3b", 0, 0, 0.5], ["O", "18h", 0.1551, 0.8449, 0.4597], ["O", "18h", 0.1566, 0.8434, 0.0382]], "relaxed_in": "r²SCAN+U (U = 2.7 eV on Mo)", "starting_structure": "a calculated one from the Alexandria database"}, "values": {"refractive_index_at_long_wavelengths": 2.19, "electronic_permittivity": 4.79, "refractive_index_at_589_nm": 2.13, "refractive_index_at_589_nm_by_polarisation": {"across c": 2.05, "along c": 2.28}, "birefringence_at_long_wavelengths": 0.064, "birefringence_at_589_nm": 0.224, "abbe_number": null, "onset_of_direct_absorption_at_1_per_μm_eV": 1.6, "onset_above_band_gap_eV": 0.1, "onset_of_direct_absorption_at_10_per_μm_eV": 3.85, "direct_absorption_at_589_nm_per_μm": 5.3, "efficiency_of_an_ideal_solar_cell_0.5_μm_thick_by_direct_absorption_percent": 17.4}, "ground_state": {"method": "r²SCAN+U", "program": "dft", "energy_above_hull_meV_per_atom": 73, "magnetic_order": "ferromagnetic"}, "notes_on_the_results": {"notes": ["Every transition is moved up by 0.42 eV, which makes the least direct gap 1.60 eV, as in HSE06. The band gap in HSE06 is 1.49 eV, and without phonons nothing is absorbed between the two.", "The transition across r²SCAN+U's least direct gap, at a point near k = (0.14, 0.43, 0.5), is weak: its Kane energy 2|p|²/m is 0.02 eV, as a mean over polarisations (0.01 across c and 0.04 along c). The first transition at that point whose mean Kane energy is 1 eV or more lies 3.02 eV higher.", "Some polarisation reaches 1 per μm at 1.60 eV, and at 1.70 eV all of them do, a spread of 0.10 eV. By axis, it is first reached at 1.70 eV across c and 1.60 eV along c.", "Up to 9 eV, the mean ε₂, smoothed by 0.1 eV, has peaks of 0.80 at 1.8 eV, 4.6 at 4.8 eV, 3.3 at 6.1 eV and 5.9 at 8.0 eV.", "Light of 589 nm lies above the direct gap, so the index there is the real part of a complex one, which we haven't tested and which can change fast with the wavelength. The mean index rises by 0.0758 from 656 to 486 nm, for an Abbe number of 14.7, which doesn't count, since the crystal absorbs at or near those wavelengths.", "Sunlight (AM1.5G) offers 29.2 mA/cm² above the band gap of 1.49 eV, of which a film 500 nm thick on a mirror, with no reflection at its front, absorbs 16.0 by direct transitions. With only the radiative loss of a perfect absorber with that gap, a film's efficiency would be 17.4%.", "HSE06 can hold up moments and open a false gap in a compound of a 4d or 5d metal that is really a metal, as many ruthenates and molybdates are."]}, "run_times": {"this_property": ["HSE06 single point with band energies, 2 runs (20 atoms, 36 k-points, bands at 3 k-points, spin-polarised): 75 to 93 s each on 16 vCPUs (AMD EPYC).", "PBEsol+U single point, 2 runs (20 atoms, 16 k-points, spin-polarised): 7 to 9 s each on 4 vCPUs (AMD EPYC).", "PBEsol+U search for the lowest filling of the orbitals (20 atoms, 16 k-points, spin-polarised, light settings): 1.8 min on 4 vCPUs (AMD EPYC).", "r²SCAN+U single point with independent-particle optics (20 atoms, 256 k-points, 177 bands, k·p interpolation between the k-points, spin-polarised): 78 s on 16 vCPUs (AMD EPYC).", "r²SCAN+U single point with independent-particle optics (20 atoms, 256 k-points, 1 k-point for the optics, 57 empty bands, spin-polarised): 41 s on 16 vCPUs (AMD EPYC).", "Together these used 85 vCPU-minutes."]}}